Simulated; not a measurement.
{"formula": "Pd2GeO6", "space_group": "C2/m", "property": "phonon spectrum", "method": {"name": "harmonic phonons by finite displacements in r²SCAN+rVV10", "program": "The DFT code for the forces and phonopy 4.13 for the interpolation, with our own scripts for the force constants and sums", "known_error": "In our tests of r²SCAN on insulators without moments, the highest optical frequency at Γ, without any longitudinal shift, was typically 1.3% from the measured one (91 crystals) and the entropy at 298 K 1.2% (62), with nine in ten within about 6 and 4%, but one soft polar mode was 30% too low."}, "notes": ["The force constants are from frozen waves at 14 distinct wavevectors, on a superlattice that is at least 11 Å across.", "The LO–TO splitting is from Born charges and ε∞ found by perturbation theory with r²SCAN.", "The optical frequencies at Γ are without the shift of the longitudinal modes.", "The sums over the modes are given whether or not the crystal survives to each temperature, and leave out anharmonicity and thermal expansion.", "An instability between the calculated wavevectors could be missed, as could a weak one to a uniform strain.", "The Debye temperature is that of a Debye spectrum with the same mean frequency, and can lie far from the usual one, which rests on the sound waves.", "The dispersion's lines are in the reciprocal axes of the conventional cell, and run from Γ up to the wave that doubles the primitive cell. A point with * is interpolated, which is least sure for the lowest branches, and can make a real mode imaginary. At ζ = 0 the longitudinal modes have their shift for that direction.", "Wavevectors q are in the reciprocal axes of the conventional cell.", "The remaining notes are on the crystal's structure and ground state.", "In our tests on compounds of Rh, Ir, Pd, Pt or Au with oxygen or a halogen, the gap in r²SCAN+rVV10 was typically 30 to 50% narrower than HSE06's, which may itself be too wide."], "caution": "Some of these results are doubtful; see the notes after them.", "values": {"has_imaginary_modes": false, "highest_frequency_cm-1": 664, "optical_frequencies_at_gamma_cm-1": [132, 134, 187, 188, 289, 313, 409, 434, 436, 496, 512, 525, 527, 533, 539, 549, 558, 558, 564, 593, 598, 601, 620, 625], "highest_longitudinal_frequency_at_gamma_cm-1": 664, "frequencies_at_zone_boundary_cm-1": {"q = (1, 0, 1/2)": [41, 41, 72, 139, 141, 182, 186, 289, 316, 413, 430, 434, 493, 506, 520, 529, 533, 538, 546, 552, 552, 564, 600, 601, 611, 634, 648], "q = (1, 0, 0)": [61, 64, 104, 106, 164, 166, 181, 223, 365, 390, 437, 450, 460, 532, 534, 539, 544, 545, 559, 567, 572, 592, 597, 601, 609, 628, 629], "q = (0, 0, 1/2)": [62, 64, 101, 104, 166, 168, 189, 222, 365, 398, 448, 455, 501, 526, 527, 537, 538, 546, 557, 560, 562, 586, 592, 600, 603, 630, 641], "q = (1/2, 1/2, 0)": [146, 172, 174, 241, 253, 267, 329, 334, 353, 398, 429, 446, 488, 499, 518, 524, 525, 537, 550, 557, 575, 588, 590, 602, 611, 615, 616], "q = (1/2, 1/2, 1/2)": [146, 167, 181, 240, 254, 269, 326, 334, 353, 422, 431, 444, 496, 506, 520, 521, 521, 536, 551, 566, 573, 582, 584, 600, 602, 610, 614]}, "dispersion_cm-1": {"(ζ, 0, 0)": {"ζ = 0": [0, 0, 0, 132, 134, 187, 188, 289, 320, 409, 436, 446, 512, 518, 525, 533, 539, 549, 558, 558, 564, 568, 598, 601, 617, 620, 651], "ζ = 1/2": [30, 53, 84, 96, 150, 167, 213, 239, 350, 398, 436, 444, 484, 525, 534, 539, 542, 546, 559, 566, 566, 579, 592, 606, 610, 623, 644], "ζ = 1": [61, 64, 104, 106, 164, 166, 181, 223, 365, 390, 437, 450, 460, 532, 534, 539, 544, 545, 559, 567, 572, 592, 597, 601, 609, 628, 629]}, "(0, ζ, 0)": {"ζ = 0": [0, 0, 0, 132, 134, 187, 194, 289, 313, 409, 434, 454, 496, 512, 525, 527, 533, 539, 552, 558, 558, 593, 598, 601, 620, 625, 664], "ζ = 1/2": [146, 172, 174, 244, 248, 269, 330, 332, 353, 400, 424, 448, 485, 504, 515, 525, 528, 532, 552, 559, 573, 582, 596, 604, 609, 615, 616], "ζ = 1": [61, 64, 104, 106, 164, 166, 181, 223, 365, 390, 437, 450, 460, 532, 534, 539, 544, 545, 559, 567, 572, 592, 597, 601, 609, 628, 629]}, "(0, 0, ζ)": {"ζ = 0": [0, 0, 0, 132, 134, 187, 188, 289, 318, 409, 436, 457, 512, 520, 525, 533, 539, 549, 558, 558, 564, 580, 598, 601, 608, 620, 644], "ζ = 1/4*": [31, 49, 86, 95, 152, 172, 211, 239, 350, 403, 442, 455, 508, 518, 530, 535, 538, 548, 557, 560, 562, 582, 598, 600, 603, 626, 643], "ζ = 1/2": [62, 64, 101, 104, 166, 168, 189, 222, 365, 398, 448, 455, 501, 526, 527, 537, 538, 546, 557, 560, 562, 586, 592, 600, 603, 630, 641]}}, "density_of_states": {"bin_width_cm-1": 40, "percent_of_modes": [0, 2, 3, 5, 6, 4, 4, 3, 4, 1, 6, 4, 9, 17, 16, 12, 1]}, "mean_frequency_cm-1": 429, "mean_frequency_by_element_cm-1": {"Pd": 276, "Ge": 259, "O": 509}, "debye_temperature_of_the_mean_frequency_K": 823, "widest_gap_cm-1": 24, "branch_groups": [{"branches": 9, "range_cm-1": [0, 366], "kinetic_energy_percent": {"Pd": 53, "Ge": 28, "O": 19}}, {"branches": 18, "range_cm-1": [390, 664], "kinetic_energy_percent": {"O": 90}}], "zero_point_energy_meV_per_atom": 79.8, "vibrational_free_energy_meV_per_atom": {"50 K": 80, "100 K": 79, "200 K": 73, "298 K": 61, "600 K": -9, "1000 K": -155}, "vibrational_entropy_J_per_K_mol_atoms": {"50 K": 0.8, "100 K": 3.0, "200 K": 8.7, "298 K": 14.6, "600 K": 28.8, "1000 K": 40.8}, "isochoric_heat_capacity_J_per_K_mol_atoms": {"50 K": 1.7, "100 K": 4.9, "200 K": 12.3, "298 K": 17.3, "600 K": 22.6, "1000 K": 24.0}, "isochoric_specific_heat_at_298_K_J_per_g_K": 0.408, "mean_on_site_force_constant_N_per_m": {"Pd": 647, "Ge": 364, "O": 258}, "rms_displacement_along_one_axis_at_298_K_Å": {"Pd": 0.066, "Ge": 0.073, "O": 0.078}, "rms_displacement_along_one_axis_at_0_K_Å": {"Pd": 0.03, "Ge": 0.035, "O": 0.05}, "rms_displacement_by_axis_at_298_K_Å": {"Pd": {"a": 0.073, "b": 0.049, "c": 0.078}, "Ge": {"a": 0.078, "b": 0.054, "c": 0.088}, "O": {"a": 0.082, "b": 0.068, "c": 0.087}}}, "structure": {"cell": {"a": 12.231, "b": 2.971, "c": 5.565, "beta": 96.67}, "sites": [["Pd", "4i", 0.3362, 0, 0.6696], ["Ge", "2a", 0, 0, 0], ["O", "4i", 0.1545, 0, 0.0885], ["O", "4i", 0.1725, 0, 0.5713], ["O", "4i", 0.4984, 0, 0.7743]], "relaxed_in": "r²SCAN+rVV10", "starting_structure": "a calculated one from the Alexandria database"}, "ground_state": {"method": "r²SCAN+rVV10", "program": "dft", "energy_above_hull_meV_per_atom": 76, "magnetic_order": "none"}, "notes_on_the_results": {"notes": ["The zone's boundary is listed only where a wave doubles the cell. The softest mode there has 56% of its kinetic energy on Pd, 24% on O and 19% on Ge, and moves the atoms mostly along b.", "The displacements are rough, since they rest on long waves that slide layers, chains or molecules past one another."]}, "run_times": {"this_property": ["r²SCAN+rVV10 single point (9 atoms, 288 k-points): 18 s on 4 vCPUs (AMD EPYC).", "r²SCAN+rVV10 single point, 169 runs: from 8 s (9 atoms, 288 k-points) to 46 s (36 atoms, 72 k-points) on 16 vCPUs (AMD EPYC), summing to 68 min.", "r²SCAN DFPT permittivity and Born charges with their ground state (9 atoms, 162 k-points, further k-points of its own for the field's response): 18 s on 16 vCPUs (AMD EPYC).", "phonopy, phonon spectrum and thermal properties from given force constants (9 atoms): 5 s on 4 vCPUs (AMD EPYC).", "phonopy, phonon density of states from given force constants (9 atoms): 3 s on 4 vCPUs (AMD EPYC).", "phonopy, phonon dispersion from given force constants (9 atoms): 2 s on 4 vCPUs (AMD EPYC).", "Together these used 18 vCPU-hours."]}}